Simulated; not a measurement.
{"formula": "Nb4AlSb2", "space_group": "I4/mcm", "property": "relaxed structure and formation energy", "method": {"name": "r²SCAN", "program": "dft", "known_error": "On compounds other than oxides and halides in our tests, it missed measured formation enthalpies by 0.06 eV per atom and volumes by 1.6% on average. Its competing phases and elements may have used any of our builds. Put on one zero, their energies agreed within 0.13 meV per atom in nine of ten, but about one magnetic run in fifty ended in another state."}, "notes": ["A learned potential took the relaxation's first steps, and DFT finished it. No distortion of lower symmetry was looked for, except any that an order of spins or orbitals brings, so the crystal may be unstable against one.", "The values with spin–orbit coupling rest on a further run, with no atom moved. All the others leave it out.", "The hull is built from a list of measured and predicted phases of these elements, in the same method. Most of those were relaxed by a learned potential and then loosely by DFT, which in a few left the potential's cell as it was.", "In our tests the cohesive energies of 22 transition metals missed by 0.4 eV per atom on average, and a compound carries its elements' errors in proportion.", "The states at the Fermi level are averaged over about 0.1 eV.", "The formation energy is relative to bcc Nb, fcc Al and rhombohedral Sb.", "Our list of phases has no other structure of this formula, so none was compared."], "structure": {"cell": {"a": 10.49, "c": 4.999}, "sites": [["Nb", "16k", 0.0862, 0.2096, 0], ["Al", "4a", 0, 0, 0.25], ["Sb", "8h", 0.1434, 0.6434, 0]], "relaxed_in": "r²SCAN", "before_relaxation": {"source": "a calculated one, made by putting other elements into a structure from the Materials Project or the Crystallography Open Database and relaxing it with the learned potential PET-OMat", "space_group": "I4/mcm", "cell": {"a": 10.525, "c": 5.023}, "sites": [["Nb", "16k", 0.0869, 0.2107, 0], ["Al", "4a", 0, 0, 0.25], ["Sb", "8h", 0.1411, 0.6411, 0]]}}, "values": {"formation_energy_eV_per_atom": -0.403, "energy_above_hull_meV_per_atom": 0, "cohesive_energy_eV_per_atom": 5.32, "band_gap_eV": 0.0, "states_at_fermi_level_per_eV_per_atom": 0.29, "unenhanced_sommerfeld_coefficient_mJ_per_K2_per_mol_of_atoms": 0.69, "density_g_per_cm3": 7.75, "volume_Å3_per_atom": 19.65, "magnetic_order": "none", "formation_energy_with_spin_orbit_eV_per_atom": -0.404, "band_gap_with_spin_orbit_eV": 0.0, "states_at_fermi_level_with_spin_orbit_per_eV_per_atom": 0.3, "dimensions_of_bonding": 3, "is_polar": false, "nearest_neighbours_Å": {"Al–Al": 2.5, "Nb–Al": 2.69, "Nb–Sb": 2.86}, "neighbours": {"Nb": "2 Al at 2.69 Å, 4 Sb (1 at 2.86, 1 at 2.92 and 2 at 3.00 Å) and 7 Nb at 3.03 to 3.36 Å", "Al": "2 Al at 2.50 Å and 8 Nb at 2.69 Å", "Sb": "8 Nb (2 at 2.86, 2 at 2.92 and 4 at 3.00 Å)"}, "shortest_distances_of_other_pairs_Å": {"Sb–Sb": 3.91}, "lowest_mixture_of_other_formulas": [{"formula": "Nb5Sb4", "space_group": "I4/m", "share_of_atoms": 0.429, "formation_energy_eV_per_atom": -0.367, "structure_is_from": "the Materials Project"}, {"formula": "Nb3Sb", "space_group": "Pm-3n", "share_of_atoms": 0.381, "formation_energy_eV_per_atom": -0.364, "structure_is_from": "the Materials Project"}, {"formula": "NbAl3", "space_group": "I4/mmm", "share_of_atoms": 0.191, "formation_energy_eV_per_atom": -0.481, "structure_is_from": "the Materials Project"}], "energy_above_that_mixture_meV_per_atom": -15}, "notes_on_the_results": {"notes": ["The relaxed crystal is itself among the listed phases, one built by analogy with a form of V₄SiSb₂.", "No lower state came from starting with parallel spins.", "Its electrons could fill whole bands, but these overlap the next by at least 1.09 eV."]}, "run_times": {"relaxation_and_ground_state": ["The learned potential PET-MAD, first guess at the structure, which DFT may not use (14 atoms): 10 s on 4 vCPUs (AMD EPYC).", "r²SCAN single point, 5 runs (14 atoms): from 12 s (160 k-points, light settings) to 32 s (160 k-points, spin-polarised, light settings) on 4 vCPUs (AMD EPYC), summing to 1.8 min.", "r²SCAN relaxation (14 atoms, 160 k-points, 5 steps): 11 s on 16 vCPUs (AMD EPYC).", "r²SCAN single point with band energies (14 atoms, 160 k-points, bands at 129 k-points): 16 s on 16 vCPUs (AMD EPYC).", "r²SCAN single point with density of states (14 atoms, 81 k-points, 648-point k-mesh for the density of states): 10 s on 16 vCPUs (AMD EPYC).", "r²SCAN+SOC single point with density of states (14 atoms, 81 k-points, 648-point k-mesh for the density of states): 27 s on 16 vCPUs (AMD EPYC).", "Together these used 25 vCPU-minutes."]}}